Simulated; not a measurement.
{"material": "amorphous Zr₀.₈Nb₀.₂O₂.₁ on GaN", "family": "amorphous insulators on GaN and silicon carbide", "design": {"channel": "GaN", "host": "Zr", "guest": "Nb", "share": 0.2, "nitrogen": 0}, "what": "one periodic stack of partly crystallised Zr₀.₈Nb₀.₂O₂.₁ and GaN(0001), with two interfaces", "formula": "Ga120Nb6Zr24H18N120O72", "method": "Quenched from the melt with the learned potential PET-MAD, and partly relaxed in r²SCAN with the channel's inner planes held. The barriers use this stack's line-up, HSE06 edges for the channel, and dielectric-dependent PBE0 edges for the vibrating glass. The channel is two mirrored halves, whose backs are capped with hydrogen and face each other across a gap.", "check_against_measurements": {"summary": "Barriers for holes were compared with 18 photoemission values from three groups, mostly of simple oxides on GaN. A change of insulator within one group's values was 0.63 eV off, against 1.03 eV for predicting no change, but among the metal oxides alone it was hardly better than predicting no change. Barriers for electrons failed the same check (1.6 eV off, no better than no change), and oxynitrides, the interface's own dipole and the other properties are unchecked.", "properties": {"barrier for holes": {"bar": "missed, with an error in a change of 0.63 eV, where 0.5 was allowed and predicting no change gives 1.03", "least_change_taken_as_resolved": "0.65 eV"}}, "failed": {"barrier for electrons": "an error in a change of 1.63 eV, against a bar of 0.50 and 1.60 for predicting no change"}}, "known_limit": "Against 12 measured cases on GaN and SiC, ten of this method's conduction edges were within about 0.8 eV, as often high as low. MgO's was about 3 eV too low, and that of an oxide of Al and Ti 1.5 eV too high. So a change in the barrier for electrons between insulators was no better than predicting none.", "caveats": ["By our own rule, a cell is partly crystallised if its cations' strongest Bragg peak is over half a perfect crystal's. Glassy ones have 0.15 to 0.4 of it, and some lie between.", "The hybrid's gaps of these glasses can miss those of real films by about 2 eV either way. Silica's is 9.9 eV against a measured 8.9 (Afanas'ev and Stesmans, 2000), and MgO's barriers on GaN are 2.3 eV for holes and 0.1 for electrons, against a measured 1.2 and 2.8 (Supardan and colleagues, 2019)."], "against_photoemission": "This very pair wasn't compared. In the check's ZrO₂ on GaN, the insulator's conduction edge over the channel's valence edge is 0.32 eV below one group's measured value, and the barrier for holes is 0.75 eV above one group's measured value. This design may miss by another amount.", "quench_ps": 13.8, "partly_crystallised": true, "strongest_bragg_peak_of_the_cations": 0.519, "barriers_ev": {"electrons": 1.754, "holes": 0.363}, "r2scan_gap_at_one_k_point_ev": 2.209, "largest_force_left_ev_angstrom": 0.106, "structure_from_learned_potential": {"lattice_angstrom": [[9.567, 5.524, 0.0], [-9.567, 5.524, 0.0], [0.0, 0.0, 44.119]], "sites_fractional": [["Ga", 0.0013, 0.5024, 0.6347], ["Ga", 0.1663, 0.8316, 0.6332], ["Ga", 0.0042, 0.998, 0.6362], ["Ga", 0.1589, 0.3372, 0.6407], ["Ga", 0.3413, 0.6718, 0.6348], ["Ga", 0.3327, 0.1638, 0.6392], ["Ga", 0.4993, 0.5002, 0.6281], ["Ga", 0.6712, 0.8374, 0.6363], ["Ga", 0.5009, 0.0027, 0.637], ["Ga", 0.6699, 0.3352, 0.6362], ["Ga", 0.8327, 0.6665, 0.6347], ["Ga", 0.8334, 0.1664, 0.6362], ["N", 0.1707, 0.6661, 0.6203], ["N", 0.3346, 0.0021, 0.6215], ["N", 0.1699, 0.173, 0.6245], ["N", 0.3302, 0.4975, 0.6222], ["N", 0.5064, 0.8394, 0.6213], ["N", 0.4984, 0.3312, 0.6224], ["N", 0.6649, 0.6687, 0.6203], ["N", 0.839, 0.0023, 0.6215], ["N", 0.6673, 0.1684, 0.6215], ["N", 0.8333, 0.5008, 0.6209], ["N", 0.999, 0.8302, 0.6199], ["N", 0.9973, 0.3336, 0.621], ["Ga", 0.1668, 0.6663, 0.5766], ["Ga", 0.3342, 0.0008, 0.5773], ["Ga", 0.1676, 0.1683, 0.5788], ["Ga", 0.3302, 0.4989, 0.5768], ["Ga", 0.5013, 0.8349, 0.5772], ["Ga", 0.4995, 0.3306, 0.5768], ["Ga", 0.668, 0.6689, 0.5759], ["Ga", 0.8345, 0.0008, 0.5774], ["Ga", 0.6671, 0.1666, 0.5774], ["Ga", 0.8334, 0.4998, 0.5769], ["Ga", 0.9999, 0.8333, 0.5764], ["Ga", 0.9996, 0.3329, 0.5774], ["N", 0.0, 0.5, 0.5626], ["N", 0.1667, 0.8333, 0.5626], ["N", 0.0, 0.0, 0.5626], ["N", 0.1667, 0.3333, 0.5626], ["N", 0.3333, 0.6667, 0.5626], ["N", 0.3333, 0.1667, 0.5626], ["N", 0.5, 0.5, 0.5626], ["N", 0.6667, 0.8333, 0.5626], ["N", 0.5, 0.0, 0.5626], ["N", 0.6667, 0.3333, 0.5626], ["N", 0.8333, 0.6667, 0.5626], ["N", 0.8333, 0.1667, 0.5626], ["Ga", 0.0, 0.5, 0.5182], ["Ga", 0.1667, 0.8333, 0.5182], ["Ga", 0.0, 0.0, 0.5182], ["Ga", 0.1667, 0.3333, 0.5182], ["Ga", 0.3333, 0.6667, 0.5182], ["Ga", 0.3333, 0.1667, 0.5182], ["Ga", 0.5, 0.5, 0.5182], ["Ga", 0.6667, 0.8333, 0.5182], ["Ga", 0.5, 0.0, 0.5182], ["Ga", 0.6667, 0.3333, 0.5182], ["Ga", 0.8333, 0.6667, 0.5182], ["Ga", 0.8333, 0.1667, 0.5182], ["N", 0.1667, 0.6667, 0.5037], ["N", 0.3333, 1.0, 0.5037], ["N", 0.1667, 0.1667, 0.5037], ["N", 0.3333, 0.5, 0.5037], ["N", 0.5, 0.8333, 0.5037], ["N", 0.5, 0.3333, 0.5037], ["N", 0.6667, 0.6667, 0.5037], ["N", 0.8333, 1.0, 0.5037], ["N", 0.6667, 0.1667, 0.5037], ["N", 0.8333, 0.5, 0.5037], ["N", 0.0, 0.8333, 0.5037], ["N", 1.0, 0.3333, 0.5037], ["Ga", 0.1667, 0.6667, 0.4594], ["Ga", 0.3333, 1.0, 0.4594], ["Ga", 0.1667, 0.1667, 0.4594], ["Ga", 0.3333, 0.5, 0.4594], ["Ga", 0.5, 0.8333, 0.4594], ["Ga", 0.5, 0.3333, 0.4594], ["Ga", 0.6667, 0.6667, 0.4594], ["Ga", 0.8333, 1.0, 0.4594], ["Ga", 0.6667, 0.1667, 0.4594], ["Ga", 0.8333, 0.5, 0.4594], ["Ga", 0.0, 0.8333, 0.4594], ["Ga", 1.0, 0.3333, 0.4594], ["N", 0.0, 0.5, 0.4448], ["N", 0.1667, 0.8333, 0.4448], ["N", 0.0, 0.0, 0.4448], ["N", 0.1667, 0.3333, 0.4448], ["N", 0.3333, 0.6667, 0.4448], ["N", 0.3333, 0.1667, 0.4448], ["N", 0.5, 0.5, 0.4448], ["N", 0.6667, 0.8333, 0.4448], ["N", 0.5, 0.0, 0.4448], ["N", 0.6667, 0.3333, 0.4448], ["N", 0.8333, 0.6667, 0.4448], ["N", 0.8333, 0.1667, 0.4448], ["Ga", 0.0, 0.5, 0.4005], ["Ga", 0.1667, 0.8333, 0.4005], ["Ga", 0.0, 0.0, 0.4005], ["Ga", 0.1667, 0.3333, 0.4005], ["Ga", 0.3333, 0.6667, 0.4005], ["Ga", 0.3333, 0.1667, 0.4005], ["Ga", 0.5, 0.5, 0.4005], ["Ga", 0.6667, 0.8333, 0.4005], ["Ga", 0.5, 0.0, 0.4005], ["Ga", 0.6667, 0.3333, 0.4005], ["Ga", 0.8333, 0.6667, 0.4005], ["Ga", 0.8333, 0.1667, 0.4005], ["N", 0.1667, 0.6667, 0.386], ["N", 0.3333, 1.0, 0.386], ["N", 0.1667, 0.1667, 0.386], ["N", 0.3333, 0.5, 0.386], ["N", 0.5, 0.8333, 0.386], ["N", 0.5, 0.3333, 0.386], ["N", 0.6667, 0.6667, 0.386], ["N", 0.8333, 1.0, 0.386], ["N", 0.6667, 0.1667, 0.386], ["N", 0.8333, 0.5, 0.386], ["N", 0.0, 0.8333, 0.386], ["N", 1.0, 0.3333, 0.386], ["H", 0.3333, 1.0, 0.3629], ["H", 0.1667, 0.1667, 0.3629], ["H", 0.3333, 0.5, 0.3629], ["H", 0.5, 0.8333, 0.3629], ["H", 0.6667, 0.6667, 0.3629], ["H", 0.6667, 0.1667, 0.3629], ["H", 0.8333, 0.5, 0.3629], ["H", 0.0, 0.8333, 0.3629], ["H", 1.0, 0.3333, 0.3629], ["Ga", 0.0, 0.4996, 0.0081], ["Ga", 0.167, 0.8343, 0.0022], ["Ga", 0.0002, 0.999, 0.9991], ["Ga", 0.1696, 0.333, 0.0001], ["Ga", 0.3342, 0.6709, 0.9987], ["Ga", 0.3379, 0.1689, 0.9984], ["Ga", 0.5047, 0.5028, 0.0009], ["Ga", 0.6663, 0.8339, 0.0009], ["Ga", 0.4998, 0.9985, 0.9973], ["Ga", 0.6665, 0.3326, 0.9986], ["Ga", 0.8334, 0.6703, 0.0042], ["Ga", 0.83, 0.1588, 0.9985], ["N", 0.1665, 0.6661, 0.0158], ["N", 0.336, 0.0017, 0.0138], ["N", 0.1687, 0.1657, 0.014], ["N", 0.3344, 0.5033, 0.0133], ["N", 0.4977, 0.8346, 0.0147], ["N", 0.5034, 0.3349, 0.0149], ["N", 0.6657, 0.6684, 0.0163], ["N", 0.8356, 0.999, 0.0152], ["N", 0.6669, 0.1661, 0.0128], ["N", 0.8321, 0.4985, 0.0152], ["N", 0.002, 0.8361, 0.0161], ["N", 0.9988, 0.3302, 0.0135], ["Ga", 0.1687, 0.6683, 0.0601], ["Ga", 0.3352, 0.0015, 0.0583], ["Ga", 0.1673, 0.1657, 0.0583], ["Ga", 0.3339, 0.501, 0.0583], ["Ga", 0.4998, 0.8342, 0.0585], ["Ga", 0.5002, 0.3332, 0.0587], ["Ga", 0.6656, 0.6672, 0.0597], ["Ga", 0.834, 0.9995, 0.0588], ["Ga", 0.6663, 0.166, 0.0578], ["Ga", 0.8311, 0.499, 0.06], ["Ga", 0.0008, 0.8349, 0.0596], ["Ga", 0.9996, 0.3304, 0.0593], ["N", 0.0, 0.5, 0.0734], ["N", 0.1667, 0.8333, 0.0734], ["N", 0.0, 0.0, 0.0734], ["N", 0.1667, 0.3333, 0.0734], ["N", 0.3333, 0.6667, 0.0734], ["N", 0.3333, 0.1667, 0.0734], ["N", 0.5, 0.5, 0.0734], ["N", 0.6667, 0.8333, 0.0734], ["N", 0.5, 0.0, 0.0734], ["N", 0.6667, 0.3333, 0.0734], ["N", 0.8333, 0.6667, 0.0734], ["N", 0.8333, 0.1667, 0.0734], ["Ga", 0.0, 0.5, 0.1177], ["Ga", 0.1667, 0.8333, 0.1177], ["Ga", 0.0, 0.0, 0.1177], ["Ga", 0.1667, 0.3333, 0.1177], ["Ga", 0.3333, 0.6667, 0.1177], ["Ga", 0.3333, 0.1667, 0.1177], ["Ga", 0.5, 0.5, 0.1177], ["Ga", 0.6667, 0.8333, 0.1177], ["Ga", 0.5, 0.0, 0.1177], ["Ga", 0.6667, 0.3333, 0.1177], ["Ga", 0.8333, 0.6667, 0.1177], ["Ga", 0.8333, 0.1667, 0.1177], ["N", 0.1667, 0.6667, 0.1322], ["N", 0.3333, 1.0, 0.1322], ["N", 0.1667, 0.1667, 0.1322], ["N", 0.3333, 0.5, 0.1322], ["N", 0.5, 0.8333, 0.1322], ["N", 0.5, 0.3333, 0.1322], ["N", 0.6667, 0.6667, 0.1322], ["N", 0.8333, 1.0, 0.1322], ["N", 0.6667, 0.1667, 0.1322], ["N", 0.8333, 0.5, 0.1322], ["N", 0.0, 0.8333, 0.1322], ["N", 1.0, 0.3333, 0.1322], ["Ga", 0.1667, 0.6667, 0.1766], ["Ga", 0.3333, 1.0, 0.1766], ["Ga", 0.1667, 0.1667, 0.1766], ["Ga", 0.3333, 0.5, 0.1766], ["Ga", 0.5, 0.8333, 0.1766], ["Ga", 0.5, 0.3333, 0.1766], ["Ga", 0.6667, 0.6667, 0.1766], ["Ga", 0.8333, 1.0, 0.1766], ["Ga", 0.6667, 0.1667, 0.1766], ["Ga", 0.8333, 0.5, 0.1766], ["Ga", 0.0, 0.8333, 0.1766], ["Ga", 1.0, 0.3333, 0.1766], ["N", 0.0, 0.5, 0.1911], ["N", 0.1667, 0.8333, 0.1911], ["N", 0.0, 0.0, 0.1911], ["N", 0.1667, 0.3333, 0.1911], ["N", 0.3333, 0.6667, 0.1911], ["N", 0.3333, 0.1667, 0.1911], ["N", 0.5, 0.5, 0.1911], ["N", 0.6667, 0.8333, 0.1911], ["N", 0.5, 0.0, 0.1911], ["N", 0.6667, 0.3333, 0.1911], ["N", 0.8333, 0.6667, 0.1911], ["N", 0.8333, 0.1667, 0.1911], ["Ga", 0.0, 0.5, 0.2355], ["Ga", 0.1667, 0.8333, 0.2355], ["Ga", 0.0, 0.0, 0.2355], ["Ga", 0.1667, 0.3333, 0.2355], ["Ga", 0.3333, 0.6667, 0.2355], ["Ga", 0.3333, 0.1667, 0.2355], ["Ga", 0.5, 0.5, 0.2355], ["Ga", 0.6667, 0.8333, 0.2355], ["Ga", 0.5, 0.0, 0.2355], ["Ga", 0.6667, 0.3333, 0.2355], ["Ga", 0.8333, 0.6667, 0.2355], ["Ga", 0.8333, 0.1667, 0.2355], ["N", 0.1667, 0.6667, 0.25], ["N", 0.3333, 1.0, 0.25], ["N", 0.1667, 0.1667, 0.25], ["N", 0.3333, 0.5, 0.25], ["N", 0.5, 0.8333, 0.25], ["N", 0.5, 0.3333, 0.25], ["N", 0.6667, 0.6667, 0.25], ["N", 0.8333, 1.0, 0.25], ["N", 0.6667, 0.1667, 0.25], ["N", 0.8333, 0.5, 0.25], ["N", 0.0, 0.8333, 0.25], ["N", 1.0, 0.3333, 0.25], ["H", 0.3333, 1.0, 0.2731], ["H", 0.1667, 0.1667, 0.2731], ["H", 0.3333, 0.5, 0.2731], ["H", 0.5, 0.8333, 0.2731], ["H", 0.6667, 0.6667, 0.2731], ["H", 0.6667, 0.1667, 0.2731], ["H", 0.8333, 0.5, 0.2731], ["H", 0.0, 0.8333, 0.2731], ["H", 1.0, 0.3333, 0.2731], ["O", 0.0649, 0.6142, 0.8377], ["Zr", 0.6541, 0.9838, 0.7058], ["Zr", 0.6561, 0.9509, 0.9268], ["O", 0.5645, 0.5541, 0.8554], ["Zr", 0.204, 0.9627, 0.7075], ["Nb", 0.1691, 0.9413, 0.8078], ["O", 0.8512, 0.6413, 0.9088], ["Zr", 0.0695, 0.2229, 0.8222], ["O", 0.5211, 0.3498, 0.9109], ["O", 0.8962, 0.0293, 0.8411], ["O", 0.1113, 0.5312, 0.7355], ["Zr", 0.9903, 0.0836, 0.7586], ["O", 0.4533, 0.8339, 0.9067], ["O", 0.6617, 0.7696, 0.9022], ["O", 0.4969, 0.0002, 0.9547], ["O", 0.1233, 0.3661, 0.6797], ["O", 0.3474, 0.6404, 0.8563], ["O", 0.8415, 0.7098, 0.847], ["O", 0.5585, 0.351, 0.729], ["O", 0.7904, 0.6563, 0.6749], ["Zr", 0.5454, 0.6809, 0.7572], ["O", 0.3039, 0.6953, 0.9587], ["O", 0.0128, 0.9048, 0.8942], ["O", 0.6117, 0.339, 0.8208], ["O", 0.175, 0.8187, 0.6747], ["O", 0.3436, 0.8627, 0.8171], ["O", 0.3602, 0.6865, 0.676], ["O", 0.964, 0.3095, 0.9103], ["O", 0.4288, 0.1293, 0.8688], ["Nb", 0.8429, 0.2782, 0.8769], ["O", 0.0622, 0.9808, 0.732], ["O", 0.8338, 0.1268, 0.958], ["Nb", 0.4986, 0.6473, 0.8767], ["O", 0.8268, 0.1682, 0.6783], ["O", 0.6467, 0.8395, 0.9608], ["O", 0.5218, 0.0225, 0.6786], ["O", 0.5198, 0.8573, 0.7381], ["O", 0.0319, 0.9759, 0.7943], ["Zr", 0.6907, 0.5437, 0.8169], ["O", 0.0204, 0.9595, 0.676], ["Zr", 0.7335, 0.5174, 0.7105], ["O", 0.1393, 0.8875, 0.8491], ["O", 0.6427, 0.8457, 0.8476], ["O", 0.1432, 0.7938, 0.7819], ["O", 0.3438, 0.6853, 0.7781], ["O", 0.6597, 0.3466, 0.6778], ["O", 0.5226, 0.504, 0.9592], ["O", 0.3928, 0.5174, 0.9064], ["O", 0.3753, 0.2024, 0.9577], ["O", 0.847, 0.5802, 0.7864], ["Zr", 0.3873, 0.8875, 0.7701], ["O", 0.8451, 0.0257, 0.903], ["O", 0.5783, 0.0293, 0.7947], ["Zr", 0.2465, 0.6514, 0.8219], ["O", 0.6805, 0.668, 0.728], ["O", 0.9871, 0.3023, 0.8514], ["Zr", 0.8242, 0.8722, 0.87], ["O", 0.6848, 0.8575, 0.7866], ["Zr", 0.9826, 0.671, 0.8692], ["Zr", 0.952, 0.3391, 0.7041], ["O", 0.8538, 0.4469, 0.7288], ["Nb", 0.5302, 0.1917, 0.7096], ["O", 0.9315, 0.7115, 0.7242], ["Nb", 0.2989, 0.8137, 0.9284], ["Zr", 0.3455, 0.3502, 0.9326], ["O", 0.1726, 0.3197, 0.9584], ["Zr", 0.5247, 0.1415, 0.8284], ["O", 0.385, 0.0556, 0.7351], ["O", 0.3079, 0.9935, 0.9159], ["Zr", 0.5054, 0.1608, 0.9225], ["O", 0.1653, 0.2417, 0.7787], ["O", 0.3463, 0.138, 0.6813], ["O", 0.1926, 0.1612, 0.843], ["O", 0.9999, 0.9855, 0.9568], ["O", 0.379, 0.5101, 0.7413], ["O", 0.7007, 0.14, 0.8458], ["O", 0.0213, 0.2651, 0.7372], ["Zr", 0.8596, 0.8422, 0.7048], ["O", 0.6695, 0.1495, 0.9069], ["Zr", 0.9952, 0.8145, 0.9358], ["Zr", 0.685, 0.5102, 0.9343], ["O", 0.2253, 0.8022, 0.7298], ["Zr", 0.9886, 0.6246, 0.7556], ["Zr", 0.9991, 0.1697, 0.9302], ["Zr", 0.1998, 0.4301, 0.7608], ["O", 0.8311, 0.6734, 0.963], ["O", 0.8182, 0.9767, 0.7291], ["O", 0.1523, 0.8236, 0.9609], ["O", 0.8437, 0.443, 0.8738], ["O", 0.1301, 0.7226, 0.9059], ["O", 0.0058, 0.5227, 0.6767], ["Nb", 0.7179, 0.9888, 0.8148], ["O", 0.8895, 0.1315, 0.793], ["O", 0.5716, 0.5784, 0.7911], ["O", 0.1873, 0.1933, 0.9075], ["O", 0.7014, 0.8605, 0.6776], ["Zr", 0.2217, 0.0658, 0.8776], ["O", 0.6837, 0.351, 0.9564], ["Zr", 0.1974, 0.6624, 0.6971], ["O", 0.1618, 0.4431, 0.8053], ["O", 0.6712, 0.1634, 0.7252], ["O", 0.3473, 0.081, 0.798]]}, "structure_after_r2scan": {"lattice_angstrom": [[9.567, 5.524, 0.0], [-9.567, 5.524, 0.0], [0.0, 0.0, 44.119]], "sites_fractional": [["Ga", 0.002, 0.5025, 0.635], ["Ga", 0.1664, 0.8313, 0.6335], ["Ga", 0.0034, 0.997, 0.6364], ["Ga", 0.1586, 0.3362, 0.6404], ["Ga", 0.3406, 0.6715, 0.6354], ["Ga", 0.3327, 0.1634, 0.6389], ["Ga", 0.4997, 0.5004, 0.6289], ["Ga", 0.6707, 0.8374, 0.6362], ["Ga", 0.5007, 0.0026, 0.6368], ["Ga", 0.6696, 0.335, 0.6362], ["Ga", 0.8323, 0.666, 0.6349], ["Ga", 0.8332, 0.1665, 0.6363], ["N", 0.1708, 0.6662, 0.6203], ["N", 0.3342, 0.0015, 0.6214], ["N", 0.1694, 0.1718, 0.6243], ["N", 0.3304, 0.4977, 0.6223], ["N", 0.5057, 0.8388, 0.6213], ["N", 0.4983, 0.3312, 0.6223], ["N", 0.6651, 0.6688, 0.6203], ["N", 0.8389, 0.0024, 0.6215], ["N", 0.6671, 0.1685, 0.6214], ["N", 0.8336, 0.5006, 0.6211], ["N", 0.9991, 0.8296, 0.62], ["N", 0.9971, 0.3336, 0.621], ["Ga", 0.1669, 0.6664, 0.5767], ["Ga", 0.3341, 0.0006, 0.5774], ["Ga", 0.1673, 0.1681, 0.5789], ["Ga", 0.3303, 0.499, 0.5771], ["Ga", 0.5012, 0.8348, 0.5774], ["Ga", 0.4994, 0.3308, 0.577], ["Ga", 0.6679, 0.6689, 0.5761], ["Ga", 0.8346, 0.001, 0.5775], ["Ga", 0.6671, 0.1666, 0.5775], ["Ga", 0.8336, 0.4999, 0.5771], ["Ga", 0.9999, 0.8331, 0.5766], ["Ga", 0.9994, 0.333, 0.5775], ["N", 0.0, 0.5, 0.5626], ["N", 0.1667, 0.8333, 0.5626], ["N", 0.0, 0.0, 0.5626], ["N", 0.1667, 0.3333, 0.5626], ["N", 0.3333, 0.6667, 0.5626], ["N", 0.3333, 0.1667, 0.5626], ["N", 0.5, 0.5, 0.5626], ["N", 0.6667, 0.8333, 0.5626], ["N", 0.5, 0.0, 0.5626], ["N", 0.6667, 0.3333, 0.5626], ["N", 0.8333, 0.6667, 0.5626], ["N", 0.8333, 0.1667, 0.5626], ["Ga", 0.0, 0.5, 0.5182], ["Ga", 0.1667, 0.8333, 0.5182], ["Ga", 0.0, 0.0, 0.5182], ["Ga", 0.1667, 0.3333, 0.5182], ["Ga", 0.3333, 0.6667, 0.5182], ["Ga", 0.3333, 0.1667, 0.5182], ["Ga", 0.5, 0.5, 0.5182], ["Ga", 0.6667, 0.8333, 0.5182], ["Ga", 0.5, 0.0, 0.5182], ["Ga", 0.6667, 0.3333, 0.5182], ["Ga", 0.8333, 0.6667, 0.5182], ["Ga", 0.8333, 0.1667, 0.5182], ["N", 0.1667, 0.6667, 0.5037], ["N", 0.3333, 1.0, 0.5037], ["N", 0.1667, 0.1667, 0.5037], ["N", 0.3333, 0.5, 0.5037], ["N", 0.5, 0.8333, 0.5037], ["N", 0.5, 0.3333, 0.5037], ["N", 0.6667, 0.6667, 0.5037], ["N", 0.8333, 1.0, 0.5037], ["N", 0.6667, 0.1667, 0.5037], ["N", 0.8333, 0.5, 0.5037], ["N", 0.0, 0.8333, 0.5037], ["N", 1.0, 0.3333, 0.5037], ["Ga", 0.1667, 0.6667, 0.4594], ["Ga", 0.3333, 1.0, 0.4594], ["Ga", 0.1667, 0.1667, 0.4594], ["Ga", 0.3333, 0.5, 0.4594], ["Ga", 0.5, 0.8333, 0.4594], ["Ga", 0.5, 0.3333, 0.4594], ["Ga", 0.6667, 0.6667, 0.4594], ["Ga", 0.8333, 1.0, 0.4594], ["Ga", 0.6667, 0.1667, 0.4594], ["Ga", 0.8333, 0.5, 0.4594], ["Ga", 0.0, 0.8333, 0.4594], ["Ga", 1.0, 0.3333, 0.4594], ["N", 0.0, 0.5, 0.4448], ["N", 0.1667, 0.8333, 0.4448], ["N", 0.0, 0.0, 0.4448], ["N", 0.1667, 0.3333, 0.4448], ["N", 0.3333, 0.6667, 0.4448], ["N", 0.3333, 0.1667, 0.4448], ["N", 0.5, 0.5, 0.4448], ["N", 0.6667, 0.8333, 0.4448], ["N", 0.5, 0.0, 0.4448], ["N", 0.6667, 0.3333, 0.4448], ["N", 0.8333, 0.6667, 0.4448], ["N", 0.8333, 0.1667, 0.4448], ["Ga", 0.0, 0.5, 0.4005], ["Ga", 0.1667, 0.8333, 0.4005], ["Ga", 0.0, 0.0, 0.4005], ["Ga", 0.1667, 0.3333, 0.4005], ["Ga", 0.3333, 0.6667, 0.4005], ["Ga", 0.3333, 0.1667, 0.4005], ["Ga", 0.5, 0.5, 0.4005], ["Ga", 0.6667, 0.8333, 0.4005], ["Ga", 0.5, 0.0, 0.4005], ["Ga", 0.6667, 0.3333, 0.4005], ["Ga", 0.8333, 0.6667, 0.4005], ["Ga", 0.8333, 0.1667, 0.4005], ["N", 0.1667, 0.6667, 0.386], ["N", 0.3333, 1.0, 0.386], ["N", 0.1667, 0.1667, 0.386], ["N", 0.3333, 0.5, 0.386], ["N", 0.5, 0.8333, 0.386], ["N", 0.5, 0.3333, 0.386], ["N", 0.6667, 0.6667, 0.386], ["N", 0.8333, 1.0, 0.386], ["N", 0.6667, 0.1667, 0.386], ["N", 0.8333, 0.5, 0.386], ["N", 0.0, 0.8333, 0.386], ["N", 1.0, 0.3333, 0.386], ["H", 0.3333, 1.0, 0.3629], ["H", 0.1667, 0.1667, 0.3629], ["H", 0.3333, 0.5, 0.3629], ["H", 0.5, 0.8333, 0.3629], ["H", 0.6667, 0.6667, 0.3629], ["H", 0.6667, 0.1667, 0.3629], ["H", 0.8333, 0.5, 0.3629], ["H", 0.0, 0.8333, 0.3629], ["H", 1.0, 0.3333, 0.3629], ["Ga", 0.9994, 0.4991, 0.0074], ["Ga", 0.166, 0.834, 0.0022], ["Ga", 0.9986, 0.9976, 0.9989], ["Ga", 0.1679, 0.3316, 0.9997], ["Ga", 0.3325, 0.6697, 0.9985], ["Ga", 0.3366, 0.1682, 0.9983], ["Ga", 0.5037, 0.5021, 0.0004], ["Ga", 0.6648, 0.8332, 0.0005], ["Ga", 0.4979, 0.9971, 0.9974], ["Ga", 0.6653, 0.3311, 0.9984], ["Ga", 0.8326, 0.6687, 0.0039], ["Ga", 0.8288, 0.1577, 0.9983], ["N", 0.1655, 0.6658, 0.0158], ["N", 0.3352, 0.0014, 0.0139], ["N", 0.1675, 0.1647, 0.0139], ["N", 0.3334, 0.5021, 0.0131], ["N", 0.4964, 0.8335, 0.0146], ["N", 0.5026, 0.3344, 0.0148], ["N", 0.6651, 0.6677, 0.0159], ["N", 0.8342, 0.9977, 0.0152], ["N", 0.6657, 0.1647, 0.0128], ["N", 0.8311, 0.497, 0.0152], ["N", 0.0006, 0.8348, 0.016], ["N", 0.9979, 0.3295, 0.0134], ["Ga", 0.1685, 0.6682, 0.0599], ["Ga", 0.335, 0.0016, 0.0582], ["Ga", 0.1671, 0.1655, 0.0581], ["Ga", 0.3337, 0.5009, 0.058], ["Ga", 0.4995, 0.834, 0.0584], ["Ga", 0.5001, 0.3332, 0.0585], ["Ga", 0.6655, 0.6671, 0.0594], ["Ga", 0.8337, 0.9992, 0.0586], ["Ga", 0.666, 0.1659, 0.0576], ["Ga", 0.831, 0.4988, 0.0598], ["Ga", 0.0005, 0.8349, 0.0595], ["Ga", 0.9995, 0.3304, 0.059], ["N", 0.0, 0.5, 0.0734], ["N", 0.1667, 0.8333, 0.0734], ["N", 0.0, 0.0, 0.0734], ["N", 0.1667, 0.3333, 0.0734], ["N", 0.3333, 0.6667, 0.0734], ["N", 0.3333, 0.1667, 0.0734], ["N", 0.5, 0.5, 0.0734], ["N", 0.6667, 0.8333, 0.0734], ["N", 0.5, 0.0, 0.0734], ["N", 0.6667, 0.3333, 0.0734], ["N", 0.8333, 0.6667, 0.0734], ["N", 0.8333, 0.1667, 0.0734], ["Ga", 0.0, 0.5, 0.1177], ["Ga", 0.1667, 0.8333, 0.1177], ["Ga", 0.0, 0.0, 0.1177], ["Ga", 0.1667, 0.3333, 0.1177], ["Ga", 0.3333, 0.6667, 0.1177], ["Ga", 0.3333, 0.1667, 0.1177], ["Ga", 0.5, 0.5, 0.1177], ["Ga", 0.6667, 0.8333, 0.1177], ["Ga", 0.5, 0.0, 0.1177], ["Ga", 0.6667, 0.3333, 0.1177], ["Ga", 0.8333, 0.6667, 0.1177], ["Ga", 0.8333, 0.1667, 0.1177], ["N", 0.1667, 0.6667, 0.1322], ["N", 0.3333, 1.0, 0.1322], ["N", 0.1667, 0.1667, 0.1322], ["N", 0.3333, 0.5, 0.1322], ["N", 0.5, 0.8333, 0.1322], ["N", 0.5, 0.3333, 0.1322], ["N", 0.6667, 0.6667, 0.1322], ["N", 0.8333, 1.0, 0.1322], ["N", 0.6667, 0.1667, 0.1322], ["N", 0.8333, 0.5, 0.1322], ["N", 0.0, 0.8333, 0.1322], ["N", 1.0, 0.3333, 0.1322], ["Ga", 0.1667, 0.6667, 0.1766], ["Ga", 0.3333, 1.0, 0.1766], ["Ga", 0.1667, 0.1667, 0.1766], ["Ga", 0.3333, 0.5, 0.1766], ["Ga", 0.5, 0.8333, 0.1766], ["Ga", 0.5, 0.3333, 0.1766], ["Ga", 0.6667, 0.6667, 0.1766], ["Ga", 0.8333, 1.0, 0.1766], ["Ga", 0.6667, 0.1667, 0.1766], ["Ga", 0.8333, 0.5, 0.1766], ["Ga", 0.0, 0.8333, 0.1766], ["Ga", 1.0, 0.3333, 0.1766], ["N", 0.0, 0.5, 0.1911], ["N", 0.1667, 0.8333, 0.1911], ["N", 0.0, 0.0, 0.1911], ["N", 0.1667, 0.3333, 0.1911], ["N", 0.3333, 0.6667, 0.1911], ["N", 0.3333, 0.1667, 0.1911], ["N", 0.5, 0.5, 0.1911], ["N", 0.6667, 0.8333, 0.1911], ["N", 0.5, 0.0, 0.1911], ["N", 0.6667, 0.3333, 0.1911], ["N", 0.8333, 0.6667, 0.1911], ["N", 0.8333, 0.1667, 0.1911], ["Ga", 0.0, 0.5, 0.2355], ["Ga", 0.1667, 0.8333, 0.2355], ["Ga", 0.0, 0.0, 0.2355], ["Ga", 0.1667, 0.3333, 0.2355], ["Ga", 0.3333, 0.6667, 0.2355], ["Ga", 0.3333, 0.1667, 0.2355], ["Ga", 0.5, 0.5, 0.2355], ["Ga", 0.6667, 0.8333, 0.2355], ["Ga", 0.5, 0.0, 0.2355], ["Ga", 0.6667, 0.3333, 0.2355], ["Ga", 0.8333, 0.6667, 0.2355], ["Ga", 0.8333, 0.1667, 0.2355], ["N", 0.1667, 0.6667, 0.25], ["N", 0.3333, 1.0, 0.25], ["N", 0.1667, 0.1667, 0.25], ["N", 0.3333, 0.5, 0.25], ["N", 0.5, 0.8333, 0.25], ["N", 0.5, 0.3333, 0.25], ["N", 0.6667, 0.6667, 0.25], ["N", 0.8333, 1.0, 0.25], ["N", 0.6667, 0.1667, 0.25], ["N", 0.8333, 0.5, 0.25], ["N", 0.0, 0.8333, 0.25], ["N", 1.0, 0.3333, 0.25], ["H", 0.3333, 1.0, 0.2731], ["H", 0.1667, 0.1667, 0.2731], ["H", 0.3333, 0.5, 0.2731], ["H", 0.5, 0.8333, 0.2731], ["H", 0.6667, 0.6667, 0.2731], ["H", 0.6667, 0.1667, 0.2731], ["H", 0.8333, 0.5, 0.2731], ["H", 0.0, 0.8333, 0.2731], ["H", 1.0, 0.3333, 0.2731], ["O", 0.0555, 0.6044, 0.8384], ["Zr", 0.6518, 0.9838, 0.7059], ["Zr", 0.6485, 0.9457, 0.9264], ["O", 0.5582, 0.5526, 0.8545], ["Zr", 0.1999, 0.963, 0.7072], ["Nb", 0.1647, 0.9322, 0.8083], ["O", 0.841, 0.6432, 0.9079], ["Zr", 0.0651, 0.2211, 0.8228], ["O", 0.5167, 0.3462, 0.9109], ["O", 0.8916, 0.0221, 0.8412], ["O", 0.11, 0.5281, 0.7356], ["Zr", 0.9849, 0.0775, 0.7592], ["O", 0.4448, 0.8309, 0.9066], ["O", 0.6521, 0.7679, 0.9014], ["O", 0.4916, 0.9961, 0.9549], ["O", 0.1207, 0.3616, 0.6793], ["O", 0.3405, 0.6374, 0.8552], ["O", 0.8371, 0.7038, 0.8465], ["O", 0.5557, 0.3502, 0.7287], ["O", 0.7889, 0.6554, 0.6748], ["Zr", 0.5397, 0.6789, 0.7571], ["O", 0.2985, 0.6906, 0.9587], ["O", 0.007, 0.9053, 0.8947], ["O", 0.6048, 0.3322, 0.8202], ["O", 0.177, 0.8195, 0.6748], ["O", 0.3442, 0.866, 0.8188], ["O", 0.3578, 0.6864, 0.6764], ["O", 0.9592, 0.3052, 0.9109], ["O", 0.422, 0.1258, 0.868], ["Nb", 0.8354, 0.271, 0.8777], ["O", 0.0575, 0.979, 0.7317], ["O", 0.8309, 0.1237, 0.958], ["Nb", 0.4903, 0.6437, 0.8759], ["O", 0.8257, 0.1696, 0.6781], ["O", 0.6432, 0.8352, 0.9604], ["O", 0.5214, 0.0223, 0.6782], ["O", 0.5143, 0.8579, 0.7376], ["O", 0.0271, 0.9621, 0.793], ["Zr", 0.6844, 0.5373, 0.8163], ["O", 0.0173, 0.9564, 0.6759], ["Zr", 0.7304, 0.5168, 0.7108], ["O", 0.1329, 0.8808, 0.8499], ["O", 0.6379, 0.8404, 0.8468], ["O", 0.1378, 0.7754, 0.7849], ["O", 0.3455, 0.689, 0.7785], ["O", 0.657, 0.3467, 0.6776], ["O", 0.5197, 0.5014, 0.9588], ["O", 0.3859, 0.5127, 0.9058], ["O", 0.3706, 0.1981, 0.9576], ["O", 0.8397, 0.5742, 0.7858], ["Zr", 0.3869, 0.89, 0.7703], ["O", 0.8375, 0.0233, 0.9024], ["O", 0.576, 0.0256, 0.7939], ["Zr", 0.2386, 0.6528, 0.8211], ["O", 0.6722, 0.6672, 0.7268], ["O", 0.9788, 0.2966, 0.8519], ["Zr", 0.818, 0.8655, 0.87], ["O", 0.6853, 0.857, 0.7859], ["Zr", 0.9744, 0.6634, 0.8694], ["Zr", 0.9529, 0.3376, 0.7043], ["O", 0.8529, 0.4461, 0.7277], ["Nb", 0.5284, 0.1915, 0.7091], ["O", 0.9225, 0.7088, 0.7254], ["Nb", 0.2916, 0.8099, 0.9288], ["Zr", 0.3413, 0.3488, 0.9321], ["O", 0.1686, 0.315, 0.9582], ["Zr", 0.5187, 0.1336, 0.8281], ["O", 0.3825, 0.0518, 0.7337], ["O", 0.3037, 0.9899, 0.9155], ["Zr", 0.4998, 0.1576, 0.9233], ["O", 0.1592, 0.2361, 0.7797], ["O", 0.3452, 0.1381, 0.6808], ["O", 0.1862, 0.1504, 0.8416], ["O", 0.9954, 0.9814, 0.9569], ["O", 0.3738, 0.5092, 0.7408], ["O", 0.6941, 0.1339, 0.8457], ["O", 0.0193, 0.2605, 0.7373], ["Zr", 0.8547, 0.8397, 0.705], ["O", 0.6621, 0.1432, 0.9071], ["Zr", 0.9919, 0.8116, 0.9354], ["Zr", 0.6815, 0.5061, 0.9339], ["O", 0.2114, 0.7996, 0.7309], ["Zr", 0.9849, 0.6212, 0.7557], ["Zr", 0.9937, 0.1633, 0.9298], ["Zr", 0.1956, 0.4246, 0.7611], ["O", 0.8322, 0.6655, 0.9629], ["O", 0.8149, 0.9758, 0.729], ["O", 0.1522, 0.8269, 0.9611], ["O", 0.8345, 0.4354, 0.8754], ["O", 0.1191, 0.72, 0.9071], ["O", 0.0098, 0.5242, 0.6767], ["Nb", 0.7145, 0.9843, 0.8149], ["O", 0.8881, 0.1291, 0.7937], ["O", 0.5676, 0.5738, 0.7901], ["O", 0.1845, 0.192, 0.9071], ["O", 0.6995, 0.8613, 0.6773], ["Zr", 0.2165, 0.0615, 0.8773], ["O", 0.679, 0.3459, 0.9563], ["Zr", 0.1966, 0.6632, 0.6981], ["O", 0.1559, 0.4413, 0.8052], ["O", 0.6702, 0.1643, 0.7247], ["O", 0.3414, 0.0688, 0.7956]]}, "definitions": "The barrier for holes is the channel's valence edge less the insulator's, and that for electrons is the insulator's conduction edge less the channel's. By our own rule, the glass's valence edge passes over one filled level for every 20 anions, which in oxides usually puts it 0.2 to 0.7 eV under the highest, and with nitrogen can put it further. Its conduction edge passes over up to as many empty levels that are spread over fewer than ten atoms.", "run_times": ["r²SCAN and HSE06 on the channel's crystal (4 atoms): 11 s on 16 vCPUs (Intel Xeon).", "melt, quench and vibrations of the glass with PET-MAD, 6 runs (93 atoms): 754 to 887 s each on 4 vCPUs (Intel Xeon).", "r²SCAN relaxation of the glass in the DFT code, 6 runs (93 atoms): 118 to 529 s each on 16 vCPUs (AMD EPYC, Intel Xeon).", "levels of the glass in the DFT code, once with HSE06 and twice with dielectric-dependent PBE0, 6 runs (93 atoms): 171 to 803 s each on 16 vCPUs (AMD EPYC, Intel Xeon).", "melt and quench of the insulator on the channel with PET-MAD, 10 runs (270 atoms): 630 to 1,645 s each on 16 vCPUs (AMD EPYC, Intel Xeon).", "r²SCAN relaxation of the stack in the DFT code, 10 runs (360 atoms): 341 to 605 s each on 16 vCPUs (AMD EPYC, Intel Xeon)."]}